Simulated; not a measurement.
{"material": "NiAl(110) on Ti₂N(101) (anti-rutile structure)", "family": "metal films on conducting carbides and nitrides", "design": {"metal": "NiAl(110)", "substrate": "Ti2N(101)"}, "interface": "NiAl(110) on Ti₂N(101) (anti-rutile structure)", "metal_structure": "caesium chloride", "model": "A clean film on a clean face, at 0 K. It is strained to a common cell with at least six of its atoms to a layer, and never to a smaller one or a multiple of that, even where the two lattices match, so it usually meets the face at many different sites. The work of adhesion is the work to part them, or twice the metal's surface energy if that is less. The contact angle follows from it by the Young–Dupré equation.", "method": "r²SCAN+rVV10 with PAW at 450 eV, in the DFT code. The learned potential PET-MAD searched for the face's reconstruction and the film's placing, and DFT relaxed the lowest that it found, with the ceramic's lower half held and the film's outer layers rigid. There is no dipole correction. Each material's crystal and surface energy, and an insulator's band edges, were calculated once beforehand, and aren't among this design's timed runs.", "check_against_measurements": {"summary": "The work of adhesion was compared with published wetting, mostly read at second hand (Samsonov 1980, Xiao 1996, Nicholas 1998, Frage 2002, and others). Nearly all is of liquid drops, whose works were divided by 0.78, the median ratio of the liquids' measured tensions to the calculated surface energies. Only six pairs on these crystals were scored, too few for a verdict. Changes between Ag, Cu, Co and Ni on TiN were 0.89 J/m² off, against 1.68 for predicting none. The one change of substrate was 2.7 J/m² off, against a single doubtful angle for Co on ZrN, so the least change is supported only for a change of metal. On TiN and TiC, Ag, Cu, Co and Sn came out 0.5 to 1.2 J/m² too high. Pairs that reacted in the laboratory or were disputed were left out, though some are allowed here, such as Co on TiC. The angle was not scored, and the height is unchecked. Those six are all on the rock salt structure. Two that were found later, Cu on Mo₂C and Ag on Ti₂SnC, were missed by 0.1 and 0.2 J/m². The second was calculated to wet fully, so its value is just twice silver's surface energy. The other structures are unchecked, as are films of Sb, Bi and compounds.", "properties": {"work of adhesion": {"bar": "missed, with an error in a change of 1.30 J/m² where at most 0.45 was allowed, on 4 independent changes where 8 were needed", "least_change_taken_as_resolved": "1.5 J/m²"}}}, "warnings": ["The film is perfectly ordered, and none of its elements is let gather at a face. Its contact angle is only formal."], "caution": "Some of these results are doubtful; see the notes after them.", "work_of_adhesion_J_per_m2": 2.69, "work_to_part_J_per_m2": 2.69, "work_to_part_before_sides_relax_J_per_m2": 3.07, "work_to_part_by_PET_MAD_J_per_m2": 2.3, "given_back_as_sides_relax_J_per_m2": {"film": 0.13, "ceramic": 0.24}, "contact_angle_degrees": 70, "metal_surface_energy_J_per_m2": 2.0, "ceramic_surface_energy_mean_of_both_faces_J_per_m2": 2.99, "first_layer_above_highest_ceramic_atom_angstrom": 2.15, "first_layer_to_nearest_ceramic_atom": {"Al–Ti": {"least_angstrom": 2.66, "mean_angstrom": 2.79, "film_atoms": 9, "film_atoms_near_the_least": 9, "near_means_within_angstrom": 0.35}, "Al–N": {"least_angstrom": 2.92, "mean_angstrom": 3.29, "film_atoms": 9, "film_atoms_near_the_least": 4, "near_means_within_angstrom": 0.35}, "Ni–Ti": {"least_angstrom": 2.47, "mean_angstrom": 2.72, "film_atoms": 9, "film_atoms_near_the_least": 6, "near_means_within_angstrom": 0.35}, "Ni–N": {"least_angstrom": 2.98, "mean_angstrom": 3.33, "film_atoms": 9, "film_atoms_near_the_least": 4, "near_means_within_angstrom": 0.35}}, "in_the_top_angstrom_of_a_cell_of_the_bare_face": "2 Ti and 2 N", "area_angstrom2": 113.8, "film_principal_strains": [0.0683, 0.0251], "angle_as_laid_between_film_shortest_in_plane_bond_and_face_shortest_repeat_degrees": 30.4, "k_mesh": [3, 2, 1], "crystals": ["Ti₂N is indexed in P42/mnm, with a = 4.925 Å, c = 3.019 Å, as DFT relaxed it. It started from the Crystallography Open Database's entry 1100031, which PET-MAD relaxed first.", "NiAl is indexed in Pm-3m, with a = 2.857 Å, as DFT relaxed it. It started from the Crystallography Open Database's entry 9008802, which PET-MAD relaxed first."], "structure_relaxed_by_PET_MAD": {"cell_angstrom": [[0.0, -9.85, 0.0], [11.553, -4.925, 0.0], [0.0, 0.0, 28.111]], "elements": ["Ti", "Ti", "Ti", "Ti", "Ti", "Ti", "Ti", "Ti", "N", "N", "N", "N", "N", "N", "N", "N", "Ti", "Ti", "Ti", "Ti", "Ti", "Ti", "Ti", "Ti", "Ti", "Ti", "Ti", "Ti", "Ti", "Ti", "Ti", "Ti", "N", "N", "N", "N", "N", "N", "N", "N", "Ti", "Ti", "Ti", "Ti", "Ti", "Ti", "Ti", "Ti", "Ti", "Ti", "Ti", "Ti", "Ti", "Ti", "Ti", "Ti", "N", "N", "N", "N", "N", "N", "N", "N", "Ti", "Ti", "Ti", "Ti", "Ti", "Ti", "Ti", "Ti", "Ti", "Ti", "Ti", "Ti", "Ti", "Ti", "Ti", "Ti", "N", "N", "N", "N", "N", "N", "N", "N", "Ti", "Ti", "Ti", "Ti", "Ti", "Ti", "Ti", "Ti", "Al", "Al", "Al", "Al", "Al", "Al", "Al", "Al", "Al", "Ni", "Ni", "Ni", "Ni", "Ni", "Ni", "Ni", "Ni", "Ni", "Al", "Al", "Al", "Al", "Al", "Al", "Al", "Al", "Al", "Ni", "Ni", "Ni", "Ni", "Ni", "Ni", "Ni", "Ni", "Ni", "Al", "Al", "Al", "Al", "Al", "Al", "Al", "Al", "Al", "Ni", "Ni", "Ni", "Ni", "Ni", "Ni", "Ni", "Ni", "Ni", "Al", "Al", "Al", "Al", "Al", "Al", "Al", "Al", "Al", "Ni", "Ni", "Ni", "Ni", "Ni", "Ni", "Ni", "Ni", "Ni"], "positions_angstrom": [[1.533, -6.443, 5.503], [1.533, -1.518, 5.503], [7.309, -6.443, 5.503], [7.309, -11.368, 5.503], [4.415, -5.875, 5.5], [4.415, -10.8, 5.5], [10.192, -5.875, 5.5], [10.192, -10.8, 5.5], [5.563, -7.443, 5.941], [5.563, -2.518, 5.941], [11.339, -7.443, 5.941], [11.339, -12.368, 5.941], [2.673, -9.793, 5.941], [2.673, -4.868, 5.941], [8.45, -9.793, 5.941], [8.45, -4.868, 5.941], [3.819, -8.294, 6.743], [3.819, -3.369, 6.743], [9.596, -8.294, 6.743], [9.596, -13.219, 6.743], [0.93, -8.944, 6.745], [0.93, -4.019, 6.745], [6.706, -8.944, 6.745], [6.706, -4.019, 6.745], [5.643, -6.412, 7.863], [5.643, -11.336, 7.863], [11.419, -6.412, 7.863], [11.419, -11.336, 7.863], [2.754, -5.902, 7.863], [2.754, -10.827, 7.863], [8.531, -5.902, 7.863], [8.531, -10.827, 7.863], [3.942, -7.395, 8.602], [3.942, -2.47, 8.602], [9.719, -7.395, 8.602], [9.719, -12.32, 8.602], [1.055, -9.843, 8.602], [1.055, -4.918, 8.602], [6.831, -9.843, 8.602], [6.831, -4.918, 8.602], [2.29, -8.388, 9.362], [2.29, -3.463, 9.362], [8.067, -8.388, 9.362], [8.067, -3.463, 9.362], [5.178, -8.849, 9.362], [5.178, -3.924, 9.362], [10.955, -8.849, 9.362], [10.955, -13.774, 9.362], [4.016, -6.395, 10.418], [4.021, -11.313, 10.419], [9.794, -6.398, 10.412], [9.795, -11.321, 10.418], [1.132, -5.918, 10.42], [1.13, -0.988, 10.413], [6.906, -5.918, 10.414], [6.907, -10.844, 10.42], [2.366, -7.364, 11.202], [2.368, -2.43, 11.185], [8.144, -7.372, 11.182], [8.142, -12.291, 11.194], [5.251, -9.87, 11.195], [5.254, -4.941, 11.183], [11.03, -9.869, 11.189], [11.029, -4.945, 11.18], [0.707, -8.385, 11.931], [0.724, -3.461, 11.911], [6.493, -8.395, 11.91], [6.493, -3.464, 11.936], [3.604, -8.837, 11.944], [3.61, -3.91, 11.911], [9.386, -8.848, 11.934], [9.376, -13.78, 11.917], [2.442, -6.401, 13.066], [2.448, -1.467, 13.04], [8.222, -6.433, 13.032], [8.234, -11.36, 13.065], [5.329, -5.892, 13.03], [5.336, -10.812, 13.06], [11.11, -5.906, 13.017], [11.124, -10.808, 13.043], [0.737, -7.402, 13.734], [0.743, -2.471, 13.687], [6.538, -7.404, 13.685], [6.529, -12.344, 13.727], [3.633, -9.808, 13.758], [3.651, -4.888, 13.697], [9.436, -9.842, 13.738], [9.416, -4.95, 13.715], [4.923, -8.351, 14.433], [4.884, -3.442, 14.463], [10.709, -8.391, 14.485], [10.615, -13.294, 14.372], [1.995, -8.82, 14.497], [2.052, -3.875, 14.396], [7.783, -8.863, 14.422], [7.83, -3.929, 14.478], [17.86, -18.554, 16.784], [14.075, -16.798, 16.536], [10.206, -15.286, 16.573], [19.13, -15.87, 16.586], [15.324, -14.188, 16.775], [11.533, -12.476, 16.778], [16.631, -21.199, 16.626], [12.658, -19.717, 16.658], [20.513, -22.83, 16.714], [19.204, -20.654, 16.703], [15.252, -18.977, 16.722], [11.53, -17.489, 16.779], [20.55, -17.985, 16.62], [16.604, -16.367, 16.757], [12.677, -14.65, 16.658], [17.86, -13.68, 16.658], [14.17, -12.028, 16.575], [10.118, -10.375, 16.671], [19.837, -19.345, 18.618], [15.956, -17.704, 18.655], [12.13, -16.054, 18.639], [21.096, -16.616, 18.633], [17.257, -14.985, 18.65], [13.428, -13.319, 18.624], [18.545, -22.089, 18.598], [14.673, -20.467, 18.6], [10.805, -18.846, 18.63], [17.217, -19.93, 18.672], [13.389, -18.258, 18.626], [21.135, -21.518, 18.652], [18.565, -17.151, 18.66], [14.651, -15.552, 18.652], [10.824, -13.902, 18.667], [16.006, -12.762, 18.664], [12.142, -11.14, 18.683], [19.797, -14.444, 18.617], [17.897, -18.536, 20.59], [14.046, -16.894, 20.59], [10.195, -15.253, 20.59], [19.18, -15.8, 20.59], [15.329, -14.158, 20.59], [11.478, -12.516, 20.59], [16.613, -21.272, 20.59], [12.762, -19.63, 20.59], [20.464, -22.914, 20.59], [19.18, -20.725, 20.59], [15.329, -19.083, 20.59], [11.478, -17.441, 20.59], [20.464, -17.989, 20.59], [16.613, -16.347, 20.59], [12.762, -14.705, 20.59], [17.897, -13.611, 20.59], [14.046, -11.969, 20.59], [10.195, -10.328, 20.59], [19.822, -19.357, 22.611], [15.971, -17.715, 22.611], [12.12, -16.073, 22.611], [21.106, -16.621, 22.611], [17.255, -14.979, 22.611], [13.404, -13.337, 22.611], [18.538, -22.093, 22.611], [14.688, -20.451, 22.611], [10.837, -18.81, 22.611], [17.255, -19.904, 22.611], [13.404, -18.262, 22.611], [21.106, -21.546, 22.611], [18.538, -17.168, 22.611], [14.688, -15.526, 22.611], [10.837, -13.884, 22.611], [15.971, -12.79, 22.611], [12.12, -11.148, 22.611], [19.822, -14.432, 22.611]]}, "structure_relaxed_by_DFT": {"cell_angstrom": [[0.0, -9.85, 0.0], [11.553, -4.925, 0.0], [0.0, 0.0, 28.111]], "elements": ["Ti", "Ti", "Ti", "Ti", "Ti", "Ti", "Ti", "Ti", "N", "N", "N", "N", "N", "N", "N", "N", "Ti", "Ti", "Ti", "Ti", "Ti", "Ti", "Ti", "Ti", "Ti", "Ti", "Ti", "Ti", "Ti", "Ti", "Ti", "Ti", "N", "N", "N", "N", "N", "N", "N", "N", "Ti", "Ti", "Ti", "Ti", "Ti", "Ti", "Ti", "Ti", "Ti", "Ti", "Ti", "Ti", "Ti", "Ti", "Ti", "Ti", "N", "N", "N", "N", "N", "N", "N", "N", "Ti", "Ti", "Ti", "Ti", "Ti", "Ti", "Ti", "Ti", "Ti", "Ti", "Ti", "Ti", "Ti", "Ti", "Ti", "Ti", "N", "N", "N", "N", "N", "N", "N", "N", "Ti", "Ti", "Ti", "Ti", "Ti", "Ti", "Ti", "Ti", "Al", "Al", "Al", "Al", "Al", "Al", "Al", "Al", "Al", "Ni", "Ni", "Ni", "Ni", "Ni", "Ni", "Ni", "Ni", "Ni", "Al", "Al", "Al", "Al", "Al", "Al", "Al", "Al", "Al", "Ni", "Ni", "Ni", "Ni", "Ni", "Ni", "Ni", "Ni", "Ni", "Al", "Al", "Al", "Al", "Al", "Al", "Al", "Al", "Al", "Ni", "Ni", "Ni", "Ni", "Ni", "Ni", "Ni", "Ni", "Ni", "Al", "Al", "Al", "Al", "Al", "Al", "Al", "Al", "Al", "Ni", "Ni", "Ni", "Ni", "Ni", "Ni", "Ni", "Ni", "Ni"], "positions_angstrom": [[1.533, -6.443, 5.503], [1.533, -1.518, 5.503], [7.309, -6.443, 5.503], [7.309, -11.368, 5.503], [4.415, -5.875, 5.5], [4.415, -10.8, 5.5], [10.192, -5.875, 5.5], [10.192, -10.8, 5.5], [5.563, -7.443, 5.941], [5.563, -2.518, 5.941], [11.339, -7.443, 5.941], [11.339, -12.368, 5.941], [2.673, -9.793, 5.941], [2.673, -4.868, 5.941], [8.45, -9.793, 5.941], [8.45, -4.868, 5.941], [3.819, -8.294, 6.743], [3.819, -3.369, 6.743], [9.596, -8.294, 6.743], [9.596, -13.219, 6.743], [0.93, -8.944, 6.745], [0.93, -4.019, 6.745], [6.706, -8.944, 6.745], [6.706, -4.019, 6.745], [5.643, -6.412, 7.863], [5.643, -11.336, 7.863], [11.419, -6.412, 7.863], [11.419, -11.336, 7.863], [2.754, -5.902, 7.863], [2.754, -10.827, 7.863], [8.531, -5.902, 7.863], [8.531, -10.827, 7.863], [3.942, -7.395, 8.602], [3.942, -2.47, 8.602], [9.719, -7.395, 8.602], [9.719, -12.32, 8.602], [1.055, -9.843, 8.602], [1.055, -4.918, 8.602], [6.831, -9.843, 8.602], [6.831, -4.918, 8.602], [2.29, -8.388, 9.362], [2.29, -3.463, 9.362], [8.067, -8.388, 9.362], [8.067, -3.463, 9.362], [5.178, -8.849, 9.362], [5.178, -3.924, 9.362], [10.955, -8.849, 9.362], [10.955, -13.774, 9.362], [4.015, -6.392, 10.418], [4.017, -11.311, 10.415], [9.792, -6.395, 10.411], [9.796, -11.325, 10.419], [1.132, -5.916, 10.422], [1.129, -0.989, 10.413], [6.902, -5.918, 10.415], [6.906, -10.843, 10.42], [2.364, -7.356, 11.207], [2.366, -2.428, 11.184], [8.141, -7.369, 11.181], [8.138, -12.29, 11.198], [5.245, -9.869, 11.194], [5.25, -4.942, 11.189], [11.027, -9.867, 11.188], [11.025, -4.943, 11.178], [0.697, -8.383, 11.91], [0.716, -3.46, 11.899], [6.482, -8.392, 11.896], [6.482, -3.461, 11.916], [3.593, -8.83, 11.929], [3.596, -3.909, 11.902], [9.373, -8.846, 11.915], [9.367, -13.774, 11.908], [2.434, -6.398, 13.077], [2.438, -1.469, 13.043], [8.225, -6.43, 13.03], [8.231, -11.353, 13.063], [5.329, -5.892, 13.037], [5.33, -10.808, 13.046], [11.106, -5.899, 13.009], [11.12, -10.803, 13.033], [0.732, -7.395, 13.722], [0.737, -2.447, 13.692], [6.54, -7.398, 13.688], [6.529, -12.333, 13.718], [3.628, -9.82, 13.746], [3.659, -4.886, 13.698], [9.444, -9.848, 13.74], [9.423, -4.972, 13.742], [4.918, -8.355, 14.426], [4.869, -3.413, 14.457], [10.686, -8.377, 14.461], [10.593, -13.272, 14.358], [1.975, -8.827, 14.484], [2.045, -3.878, 14.382], [7.779, -8.867, 14.418], [7.795, -3.948, 14.456], [17.835, -18.579, 16.742], [14.055, -16.798, 16.482], [10.182, -15.28, 16.526], [19.069, -15.901, 16.501], [15.303, -14.215, 16.729], [11.515, -12.482, 16.741], [16.62, -21.193, 16.557], [12.617, -19.744, 16.596], [20.511, -22.81, 16.66], [19.192, -20.647, 16.68], [15.206, -18.985, 16.688], [11.535, -17.482, 16.73], [20.515, -17.979, 16.597], [16.569, -16.393, 16.758], [12.636, -14.651, 16.605], [17.826, -13.699, 16.624], [14.194, -12.046, 16.53], [10.036, -10.427, 16.599], [19.827, -19.351, 18.566], [15.927, -17.728, 18.605], [12.121, -16.056, 18.576], [21.084, -16.621, 18.58], [17.244, -14.995, 18.599], [13.413, -13.327, 18.562], [18.532, -22.099, 18.533], [14.656, -20.476, 18.536], [10.785, -18.863, 18.552], [17.203, -19.944, 18.617], [13.351, -18.267, 18.575], [21.138, -21.528, 18.595], [18.554, -17.156, 18.593], [14.631, -15.566, 18.593], [10.813, -13.91, 18.61], [15.993, -12.767, 18.6], [12.131, -11.138, 18.627], [19.784, -14.458, 18.541], [17.888, -18.544, 20.52], [14.037, -16.902, 20.52], [10.186, -15.26, 20.52], [19.171, -15.808, 20.52], [15.32, -14.166, 20.52], [11.469, -12.524, 20.52], [16.604, -21.28, 20.52], [12.753, -19.638, 20.52], [20.455, -22.921, 20.52], [19.171, -20.732, 20.52], [15.32, -19.091, 20.52], [11.47, -17.449, 20.52], [20.455, -17.996, 20.52], [16.604, -16.355, 20.52], [12.753, -14.713, 20.52], [17.888, -13.619, 20.52], [14.037, -11.977, 20.52], [10.186, -10.335, 20.52], [19.813, -19.364, 22.54], [15.962, -17.723, 22.54], [12.111, -16.081, 22.54], [21.097, -16.628, 22.54], [17.246, -14.987, 22.54], [13.395, -13.345, 22.54], [18.53, -22.1, 22.54], [14.679, -20.459, 22.54], [10.828, -18.817, 22.54], [17.246, -19.912, 22.54], [13.395, -18.27, 22.54], [21.097, -21.553, 22.54], [18.53, -17.176, 22.54], [14.678, -15.534, 22.54], [10.828, -13.892, 22.54], [15.962, -12.798, 22.54], [12.111, -11.156, 22.54], [19.813, -14.439, 22.54]]}, "notes_on_the_results": {"known_limit": "The work to part is the strained film's, while the metal's surface energy is the unstrained one. The contact angle, the cap on the work of adhesion and any interface energy therefore mix the two, and may be biased where the strain changes the film's area by over 5%, as it does in this cell. The size of that bias wasn't calculated. ", "warnings": ["The ceramic's top, from which the height is taken, is at its highest Ti, and 0.23 Å above the bare face's. Of the atoms in its outer 1 Å, 8 of 8 Ti have risen by 0.10 to 0.23 Å and 5 of 8 N have sunk by 0.11 to 0.15 Å. The rest have kept their heights within 0.1 Å."]}, "run_times": ["search of a film's placings with PET-MAD (168 atoms): 137 s on 16 vCPUs (AMD EPYC).", "r²SCAN+rVV10 relaxation of a slab, 5 runs (72 to 168 atoms): 83 to 389 s each on 16 vCPUs (AMD EPYC)."]}